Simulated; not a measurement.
{"formula": "Ba8Bi4O17", "space_group": "Cm", "property": "orbital make-up of the electronic states", "method": {"name": "r²SCAN, with Löwdin's projections of the states", "program": "our DFT code", "known_error": "In our tests on 61 crystals, our DFT code and VASP agreed within 0.05 eV on a centre and 1 point on a share nine times in ten, but another choice of orbitals often changes a share by 10 to 60% of itself, and typically moves a centre by 0.1 eV, or by 0.3 for an early metal's d and 0.7 for a metal's p."}, "notes": ["Our DFT code projects the states on free atoms' orbitals, made orthogonal by Löwdin's method, and our own script averages over energy, so counts and shares are approximate.", "A shell's centre is the mean energy of the middle 80% of its filled states, over all its element's atoms, and its marks are the means around their 10% and 90% points. Its count includes its share of the bonds, so a formally empty shell has one too.", "What a shell has below the lowest energy that is counted, as in the 2s bands of N, O and F, is left out, so its count can be short.", "Energies are from the valence-band top, and states are counted down to −12 eV, or −17 for Ba 5p and Bi 6s. A shell may have gaps between its marks, so its centre is a mean and needn't be a level. Weight in a distant band can pull a mark far out, and the centre too.", "The shares of the highest filled and the lowest empty state are means over any states that are degenerate with them. Those within 0.3 eV can differ, since a flatter band nearby can outweigh that state.", "The rest of the states lies in shells that aren't named, such as most elements' outer s, or in no orbital, as between the atoms. Most metals' empty p shells aren't projected on, so their neighbours' counts and shares take in part of that weight.", "The empty d shell of Ba is projected on for the shares, and not for the counts.", "The d shell of Ba is wide enough to take in part of the neighbours' states, so its weight in the filled states can be too high.", "These states are calculated without spin–orbit coupling, which would split Ba 5p and Bi 6p.", "The remaining notes are on the crystal's structure and ground state.", "The gap in r²SCAN is typically 20 to 30% too narrow, by our tests."], "structure": {"cell": {"a": 19.806, "b": 8.801, "c": 6.284, "beta": 107.25}, "sites": [["Ba", "2a", 0, 0, 0], ["Ba", "2a", 0.3643, 0, 0.3025], ["Ba", "4b", 0.0205, 0.2381, 0.5123], ["Ba", "4b", 0.1906, 0.2364, 0.1719], ["Ba", "4b", 0.3287, 0.2563, 0.7841], ["Bi", "2a", 0.1789, 0, 0.654], ["Bi", "2a", 0.514, 0, 0.0137], ["Bi", "2a", 0.6747, 0, 0.6546], ["Bi", "2a", 0.8414, 0, 0.3322], ["O", "2a", 0.0905, 0, 0.7785], ["O", "2a", 0.1115, 0, 0.3263], ["O", "2a", 0.25, 0, 0.9777], ["O", "2a", 0.2663, 0, 0.5262], ["O", "2a", 0.459, 0, 0.6763], ["O", "2a", 0.5704, 0, 0.3655], ["O", "2a", 0.6081, 0, 0.94], ["O", "2a", 0.7398, 0, 0.4317], ["O", "2a", 0.7791, 0, 0.9841], ["O", "2a", 0.8899, 0, 0.6787], ["O", "2a", 0.9431, 0, 0.3055], ["O", "4b", 0.1758, 0.2428, 0.6555], ["O", "4b", 0.331, 0.2674, 0.3357], ["O", "4b", 0.4657, 0.1975, 0.0676]], "relaxed_in": "r²SCAN", "starting_structure": "a calculated one from the Alexandria database"}, "values": {"filled_shells": {"Ba 5p": {"electrons_per_atom": 5.9, "centre_eV": -11.61, "lower_mark_eV": -12.0, "upper_mark_eV": -10.6}, "Bi 6s": {"electrons_per_atom": 1.2, "centre_eV": -8.97, "lower_mark_eV": -10.7, "upper_mark_eV": -4.4}, "Bi 6p": {"electrons_per_atom": 1.2, "centre_eV": -4.13, "lower_mark_eV": -5.8, "upper_mark_eV": -2.6}, "O 2p": {"electrons_per_atom": 5.2, "centre_eV": -2.24, "lower_mark_eV": -4.8, "upper_mark_eV": -1.2}}, "shares_within_0.3_eV_of_the_valence_band_top_percent": {"O 2p": 73, "Bi 6s": 17, "Bi 6p": 3, "Ba 5d": 2, "the rest": 5}, "shares_within_0.3_eV_of_the_conduction_band_bottom_percent": {"O 2p": 55, "Bi 6s": 24, "Ba 5d": 6, "Bi 6p": 5, "the rest": 11}, "shares_of_the_highest_filled_state_percent": {"O 2p": 74, "Bi 6s": 18, "Bi 6p": 2, "Ba 5d": 2, "the rest": 4}, "shares_of_the_lowest_empty_state_percent": {"O 2p": 53, "Bi 6s": 23, "Ba 5d": 8, "Bi 6p": 6, "the rest": 11}}, "ground_state": {"method": "r²SCAN", "program": "our DFT code", "energy_above_hull_meV_per_atom": 10, "magnetic_order": "none"}, "notes_on_the_results": {"notes": ["The highest energy at which Ba 5p holds most of the states is −10.87 eV, and the next band begins 0.40 eV above that."]}, "run_times": {"this_property": ["Our DFT code, r²SCAN single point with density of states, 2 runs (29 atoms, 4×4×4 k-mesh, 441-point k-mesh for the density of states): 2.9 min each on 16 vCPUs (AMD EPYC).", "Of these, the runs added for the analysis of the shells (methods run: r²SCAN) used 46 vCPU-minutes.", "Of these, the runs added for the analysis of the band edges (methods run: r²SCAN) used 46 vCPU-minutes.", "A calculation may also rest on runs that weren't added for it."]}}